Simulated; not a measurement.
{"formula": "LiTiNiAl", "space_group": "F-43m", "property": "effective masses", "method": {"name": "r²SCAN without spin–orbit coupling or phonons, as the bare bands' conductivity masses, averaged over each edge's carriers at 300 K", "program": "The DFT code and BoltzTraP2 26.3.1", "known_error": "We have no test on the edges of a gap that may lie between d levels, whose masses depend strongly on the functional."}, "notes": ["The distance to the next band is the least at one k-point, among the states within 0.1 eV of the edge.", "Coordinates of k are in the reciprocal axes of the conventional cell.", "The remaining notes are on the crystal's structure and ground state.", "In an intermetallic compound, boride, carbide or silicide of a transition metal, the gap in r²SCAN can be too wide as well as too narrow."], "values": {"electron_mass_mₑ": 1.8, "electron_density_of_states_mass_mₑ": 5.7, "effective_density_of_conduction_states_at_300_K_per_cm3": 3.4e+20, "conduction_bottom_at": "X", "distance_to_the_next_conduction_band_eV": 0.55, "hole_mass_mₑ": 1.3, "hole_density_of_states_mass_mₑ": 7.8, "effective_density_of_valence_states_at_300_K_per_cm3": 5.5e+20, "valence_top_at": "near k = (0.39, 0.39, 0)", "distance_to_the_next_valence_band_eV": 0.12}, "structure": {"cell": {"a": 5.897}, "sites": [["Li", "4a", 0, 0, 0], ["Ti", "4c", 0.25, 0.25, 0.25], ["Ni", "4b", 0.5, 0.5, 0.5], ["Al", "4d", 0.75, 0.75, 0.75]], "relaxed_in": "r²SCAN", "starting_structure": "a calculated one from the Open Quantum Materials Database"}, "ground_state": {"method": "r²SCAN", "program": "dft", "energy_above_hull_meV_per_atom": 0, "magnetic_order": "none"}, "run_times": {"this_property": ["r²SCAN single point with band energies, 7 runs (4 atoms, 432 k-points): from 4 s (bands at 45 k-points) to 11 s (bands at 320 k-points) on 4 vCPUs, summing to 50 s.", "BoltzTraP2, band interpolation and Boltzmann transport (4 atoms, 4 bands, 539 irreducible k-points): 53 s on 4 vCPUs (AMD EPYC).", "Together these used 6.9 vCPU-minutes."]}}